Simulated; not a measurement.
{"formula": "KH2PO4", "space_group": "Cc", "property": "refractive index and optical absorption", "method": {"name": "r²SCAN by independent particles, moved to HSE06's gap, without excitons, local fields, phonons or spin–orbit coupling", "program": "dft", "known_error": "In our tests on 54 crystals with direct gaps over 1.2 eV, it missed the refractive index measured below the gap by 3% on average, while Abbe numbers were about a quarter too high, and absorption near the edge was often only half the measured."}, "notes": ["The onsets share the error of HSE06's gap. In our tests on 19 crystals other than halides to which it gave over 6 eV, HSE06 missed the measured gap, mostly an edge of absorption, by 0.65 eV on average, and was usually too narrow.", "The remaining notes are on the crystal's structure and ground state.", "A real form can lie above another if it is made at high pressure or temperature. DFT can also misrank two forms, as r²SCAN puts rutile above anatase, and hcp Co above bcc.", "The gap in r²SCAN is typically 20 to 30% too narrow, by our tests."], "values": {"refractive_index_at_long_wavelengths": 1.51, "electronic_permittivity": 2.27, "refractive_index_at_589_nm": 1.52, "refractive_index_at_589_nm_by_polarisation": {"at 8° from a": 1.51, "nearly perpendicular to the ab plane": 1.51, "along b": 1.53}, "birefringence_at_long_wavelengths": 0.024, "birefringence_at_589_nm": 0.024, "abbe_number": 87, "onset_of_direct_absorption_at_1_per_μm_eV": 8.06, "onset_above_band_gap_eV": 0.86, "onset_of_direct_absorption_at_10_per_μm_eV": 9.07, "direct_absorption_at_589_nm_per_μm": 0, "efficiency_of_an_ideal_solar_cell_0.5_μm_thick_by_direct_absorption_percent": 0.0}, "measured": ["Measured on KH2PO4 (I-42d): electronic permittivity 2.28 (single crystal, at 500 nm, in the basal plane, square of index near 500 nm, not long-wavelength limit).", "Measured on KH2PO4 (I-42d): refractive index 1.51 (at 546.1 nm).", "Measured on KH2PO4 (I-42d): refractive index 1.51 (in the basal plane, typical value).", "Measured on KH2PO4 (I-42d): refractive index 1.51 (single crystal, n0).", "Measured on KH2PO4 (I-42d): refractive index 1.4954 (at 1014 nm, in the basal plane, 293 K).", "Measured on KH2PO4 (tetragonal, I-42d): refractive index 1.51 (298 K).", "Measured on KH2PO4 (tetragonal, I-42d): refractive index 1.5074 (single crystal, at 632.8 nm, in the basal plane).", "Measured on KH2PO4 (I-42d): size of the birefringence 0.0418 (at 532 nm).", "Measured on KH2PO4 (I-42d): size of the birefringence 0.04.", "Measured on KH2PO4 (I-42d): size of the birefringence 0.041 (single crystal, at 589 nm, negative uniaxial)."], "structure": {"cell": {"a": 12.361, "b": 8.972, "c": 14.081, "beta": 91.83}, "sites": [["K", "4a", 0, 0.1073, 0], ["K", "4a", 0.0032, 0.3934, 0.4785], ["K", "4a", 0.2346, 0.3731, 0.2387], ["K", "4a", 0.2353, 0.1131, 0.7292], ["H", "4a", 0.1099, 0.1159, 0.3555], ["H", "4a", 0.122, 0.3517, 0.8678], ["H", "4a", 0.2407, 0.3862, 0.5598], ["H", "4a", 0.2603, 0.1251, 0.0385], ["H", "4a", 0.3634, 0.1361, 0.3754], ["H", "4a", 0.3728, 0.357, 0.8514], ["H", "4a", 0.4852, 0.3326, 0.18], ["H", "4a", 0.4962, 0.1252, 0.6646], ["P", "4a", 0.2474, 0.3597, 0.9833], ["P", "4a", 0.2477, 0.1625, 0.4916], ["P", "4a", 0.478, 0.0976, 0.2315], ["P", "4a", 0.4879, 0.3871, 0.7376], ["O", "4a", 0.0254, 0.2668, 0.6746], ["O", "4a", 0.0482, 0.2227, 0.1774], ["O", "4a", 0.0619, 0.4573, 0.8041], ["O", "4a", 0.0674, 0.0392, 0.3151], ["O", "4a", 0.1646, 0.2793, 0.9117], ["O", "4a", 0.1721, 0.2264, 0.4152], ["O", "4a", 0.1888, 0.4621, 0.0495], ["O", "4a", 0.2063, 0.0243, 0.5402], ["O", "4a", 0.2732, 0.2824, 0.571], ["O", "4a", 0.3013, 0.2247, 0.0381], ["O", "4a", 0.3341, 0.4399, 0.929], ["O", "4a", 0.3621, 0.1293, 0.4486], ["O", "4a", 0.37, 0.1401, 0.2719], ["O", "4a", 0.4029, 0.2951, 0.795], ["O", "4a", 0.435, 0.4854, 0.1838], ["O", "4a", 0.4576, 0.0256, 0.6534]], "relaxed_in": "r²SCAN", "starting_structure": "a calculated one from the Materials Project"}, "ground_state": {"method": "r²SCAN", "program": "dft", "energy_above_hull_meV_per_atom": 6, "magnetic_order": "none"}, "notes_on_the_results": {"notes": ["Every transition is moved up by 1.13 eV, which makes the least direct gap 7.20 eV, as in HSE06. That is also its band gap.", "The transition across r²SCAN's least direct gap, at Γ, is weak: its Kane energy 2|p|²/m is 0.06 eV, as a mean over polarisations. That is summed over the 2 transitions within about 0.03 eV of the lowest. The first transition at that point whose mean Kane energy is 1 eV or more lies 1.50 eV higher.", "Direct absorption that is under 1 per μm, but can still matter in a thick piece, begins at the least direct gap of 7.20 eV.", "Some polarisation reaches 1 per μm at 8.01 eV, and at 8.20 eV all of them do, a spread of 0.19 eV. The first polarisation lies along b and the last at 45° from c, 90° apart.", "Up to 14 eV, the mean ε₂, smoothed by 0.1 eV, has a peak of 2.3 at 11.9 eV.", "The remaining notes are on the crystal's structure and ground state.", "The crystal lies 6 meV per atom above another structure of this formula, a measured one (COD 1008175) in space group Fdd2."]}, "run_times": {"this_property": ["HSE06 single point with band energies (64 atoms, 9 k-points, bands at 5 k-points): 73 s on 16 vCPUs (Intel Xeon).", "r²SCAN single point with independent-particle optics (64 atoms, 24 k-points, 12-point k-mesh for the optics, 346 bands, k·p interpolation between the k-points): 82 s on 16 vCPUs (AMD EPYC).", "r²SCAN single point with independent-particle optics (64 atoms, 24 k-points, 1 k-point for the optics, 122 empty bands): 28 s on 16 vCPUs (AMD EPYC).", "Together these used 49 vCPU-minutes."]}}